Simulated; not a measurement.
{"formula": "Yb2FeS4", "space_group": "Fd-3m", "property": "phonon spectrum", "method": {"name": "harmonic phonons by finite displacements in r²SCAN", "program": "The DFT code for the forces and phonopy 4.13 for the interpolation, with our own scripts for the force constants and sums", "known_error": "Our tests against measurement had no spectrum whose electrons changed their state."}, "notes": ["The values leave out spin–orbit coupling.", "The remaining notes are on the crystal's structure and ground state.", "r²SCAN binds trivalent Yb too weakly, by about 0.6 eV for each Yb atom beyond its usual error, and divalent YbCl₂ by 0.4, in our tests against measurement. It also puts Yb's filled 4f levels too high, which narrows the gap of a compound of divalent Yb or closes it.", "r²SCAN can give a metal moments that are too large, or that the real one lacks, and can choose the wrong order."], "caution": "Some of these results are doubtful; see the notes after them.", "structure": {"origin_choice": 2, "cell": {"a": 10.84}, "sites": [["Yb", "16c", 0, 0, 0], ["Fe", "8b", 0.375, 0.375, 0.375], ["S", "32e", 0.2515, 0.2515, 0.2515]], "relaxed_in": "r²SCAN", "starting_structure": "a measured one from the Crystallography Open Database"}, "values": {"has_imaginary_modes": null, "highest_frequency_cm-1": null, "mean_frequency_cm-1": null, "zero_point_energy_meV_per_atom": null, "vibrational_entropy_J_per_K_mol_atoms": null, "isochoric_heat_capacity_J_per_K_mol_atoms": null}, "ground_state": {"method": "r²SCAN", "program": "dft", "energy_above_hull_meV_per_atom": 46, "magnetic_order": "ferromagnetic"}, "notes_on_the_results": {"notes": ["The spectrum isn't settled, since shifts of the atoms by about 0.003 Å changed the energy or the moments by more than harmonic forces allow.", "So the following numbers, which the forces give all the same, don't count as values. They may be far off, and show neither that the crystal is stable nor that it would distort. They were found by frozen waves at 3 distinct wavevectors, interpolated by phonopy from a superlattice that is at least 15 Å across. The lowest mode is 43 cm⁻¹ at L.", "At Γ the optical modes are at 47 (×3), 83 (×2), 95 (×3), 145, 153 (×3), 172 (×3), 190 (×3), 195 (×3), 195 (×2), 203 (×3), 233 (×3), 236 (×2), 283 (×3), 300 (×3), 327 and 402 cm⁻¹. No mode elsewhere is higher.", "On the zone's boundary, where a wave doubles the cell, the lowest mode at each point is 43 cm⁻¹ at L and 51 cm⁻¹ at X. The softest has 85% of its kinetic energy on Yb and 15% on S, and moves the atoms mostly across the wavevector. Yb moves furthest.", "The sums over the zone give a mean frequency of 181 cm⁻¹, a zero-point energy of 33.7 meV per atom, and at 298 K an entropy of 32.8 and a heat capacity of 23.1 J/(K·mol of atoms). The lowest gap in the spectrum runs from 175 to 187 cm⁻¹.", "The remaining notes are on the crystal's structure and ground state.", "With an open 4f shell on Yb, the crystal may really have a gap: in our tests r²SCAN left none in NaYbS₂, to which HSE06 gave 2.2 eV.", "Spin–orbit coupling takes the ground state's density of states at the Fermi level from 1.01 to 1.45 per eV per atom. So large a change may come from a sharp peak, and is then unreliable."]}, "run_times": {"this_property": ["r²SCAN single point (14 atoms, 128 k-points, spin-polarised): 78 s on 4 vCPUs (AMD EPYC).", "r²SCAN single point, 4 runs (14 atoms, 128 k-points, spin-polarised): 5.8 to 19 min each on 16 vCPUs (AMD EPYC), summing to 37 min.", "r²SCAN single point, 10 runs (28 atoms, 64 k-points, spin-polarised): 21 to 40 min each on 32 vCPUs, summing to 4.6 h.", "r²SCAN single point, with its SCF unconverged, 19 runs (28 atoms, 64 k-points, spin-polarised): 14 to 39 min each on 16 vCPUs (AMD EPYC), summing to 7.6 h.", "phonopy, phonon spectrum and thermal properties from given force constants (14 atoms): 2 s on 4 vCPUs (Intel Xeon).", "Together these used 279 vCPU-hours."]}}